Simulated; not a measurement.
{"formula": "La2Rh5Ga2Sn", "space_group": "P4/mbm", "property": "plasma frequency and Fermi velocity", "method": {"name": "r²SCAN", "program": "The DFT code and BoltzTraP2 26.3.1", "known_error": "In our tests on 28 metals, its plasma frequencies missed the measured ones by 13% in the median and were mostly too high, most of all in the magnets Fe and FeSn, at 1.7 and 2.6 times the measured."}, "notes": ["BoltzTraP2 interpolated the bands from 170 irreducible k-points. The sums over the Fermi surface are at 300 K, without spin–orbit coupling. The plasma frequency is Drude's, unscreened. All electrons are taken to have one mean free path λ, which isn't calculated. Correlations that make electrons heavier are left out."], "values": {"plasma_frequency_eV": 3.18, "rms_fermi_velocity_1e5_m_per_s": 4.91, "resistivity_times_mean_free_path_1e-16_ohm_m2": 25.6, "lowest_plasma_frequency_eV": 2.3, "highest_plasma_frequency_eV": 4.43, "resistivity_times_mean_free_path_along_best_axis_1e-16_ohm_m2": 13.7, "resistivity_times_mean_free_path_along_worst_axis_1e-16_ohm_m2": 45.3}, "structure": {"cell": {"a": 10.021, "c": 3.604}, "sites": [["La", "4g", 0.1767, 0.6767, 0], ["Rh", "2c", 0, 0.5, 0.5], ["Rh", "8j", 0.0677, 0.2113, 0.5], ["Ga", "4g", 0.3796, 0.8796, 0], ["Sn", "2a", 0, 0, 0]], "relaxed_in": "r²SCAN", "starting_structure": "a calculated one from the Alexandria database"}, "ground_state": {"method": "r²SCAN", "program": "dft", "energy_above_hull_meV_per_atom": 52, "magnetic_order": "none"}, "notes_on_the_results": {"notes": ["The plasma frequency is 2.30 eV in the ab plane and 4.43 along c, with a root mean square of 3.18. On their own k-mesh, these sums have 0.29 states per eV and atom at the Fermi level.", "The resistivity times λ is 45.3 × 10⁻¹⁶ Ω m² in the ab plane and 13.7 along c, with a harmonic mean of 25.6."]}, "run_times": {"this_property": ["r²SCAN single point with band energies, 5 runs (20 atoms, 126 k-points): from 28 s (bands at 75 k-points) to 93 s (bands at 320 k-points) on 16 vCPUs (Intel Xeon), summing to 4.6 min.", "BoltzTraP2, band interpolation and Boltzmann transport, 3 runs (20 atoms, 11 bands): from 4 s (36 irreducible k-points) to 5 s (170 irreducible k-points) on 4 vCPUs (Intel Xeon), summing to 13 s.", "Together these used 75 vCPU-minutes."]}}